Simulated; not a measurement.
{"formula": "K2CuVSe4", "space_group": "Fddd", "property": "electronic permittivity and Born charges", "method": {"name": "HSE06 perturbation theory, with the ions held, on the structure from r²SCAN+rVV10", "program": "dft", "known_error": "In our tests of HSE06 on 19 crystals without moments, the electronic permittivity was typically 2% from the measured one, and at worst 35% too low."}, "notes": ["The indices and the reflectance, at normal incidence, hold well below the gap and above the vibrations, and the polarisability is by Clausius and Mossotti's relation. A single permittivity is a mean over directions, and the single index and the reflectance follow from the mean electronic permittivity. The principal indices are listed lowest first, and the birefringence is their spread.", "Tensors have x along a and y in the plane of a and b, and a Born tensor is that of the atom at its site's listed position, with a row for each direction of the field.", "The structure's stability wasn't tested in HSE06.", "The remaining notes are on the crystal's structure and ground state.", "r²SCAN+rVV10 puts Cu's and Ag's filled d levels too high, so such a compound's gap is typically 0.6 to 1.1 eV too narrow, and can close."], "caution": "Some of these results are doubtful; see the notes after them.", "values": {"electronic_permittivity": 5.32, "refractive_index": 2.31, "principal_refractive_indices": [2.135, 2.225, 2.541], "birefringence": 0.406, "reflectance_below_the_gap": 0.156, "electronic_polarisability_Å3_per_formula_unit": 30.1, "electronic_permittivity_tensor": [[6.46, 0, 0], [0, 4.95, 0], [0, 0, 4.56]], "born_charges_e": [{"site": "K", "mean": 1.27, "tensor": [[1.15, -0.02, 0], [0.02, 1.41, 0], [0, 0, 1.25]]}, {"site": "Cu", "mean": 0.18, "tensor": [[-0.03, 0, 0], [0, 0.28, 0], [0, 0, 0.3]]}, {"site": "V", "mean": 2.26, "tensor": [[3.67, 0, 0], [0, 1.87, 0], [0, 0, 1.23]]}, {"site": "Se", "mean": -1.24, "tensor": [[-1.48, 1.22, -1.03], [0.54, -1.24, 0.86], [-0.33, 0.7, -1.01]]}]}, "structure": {"origin_choice": 2, "cell": {"a": 5.588, "b": 13.163, "c": 23.234}, "sites": [["K", "16g", 0.125, 0.125, 0.4444], ["Cu", "8a", 0.125, 0.125, 0.125], ["V", "8b", 0.125, 0.125, 0.625], ["Se", "32h", 0.109, 0.2736, 0.9322]], "relaxed_in": "r²SCAN+rVV10", "starting_structure": "a measured one from the Crystallography Open Database"}, "ground_state": {"method": "r²SCAN+rVV10", "program": "dft", "energy_above_hull_meV_per_atom": 0, "magnetic_order": "none"}, "notes_on_the_results": {"notes": ["Where the gap without exact exchange is narrow or closed, as it is here, HSE06's electronic permittivity can be far off."]}, "run_times": {"this_property": ["HSE06 single point (16 atoms, 20 k-points): 31 s on 16 vCPUs (Intel Xeon).", "HSE06 DFPT permittivity and Born charges with their ground state (16 atoms, 20 k-points, further k-points of its own for the field's response): 1.8 min on 32 vCPUs (Intel Xeon).", "Together these used 64 vCPU-minutes."]}}